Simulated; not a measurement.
{"formula": "Sr2Au6Si3", "space_group": "P-62m", "property": "Mössbauer parameters", "of": {"nucleus": "197Au"}, "method": {"name": "r²SCAN", "program": "dft", "known_error": "Those of linear gold(I) were 11 to 38% too small, and those of square-planar gold(III) up to 1.9 mm/s off, most of all where the measured one is near zero."}, "notes": ["Spin–orbit coupling is left out, which can move the gradients at and beside Au. In our tests it moved some heavy elements' by next to nothing, and Bi's in Bi₂Se₃ by over half.", "The line was fitted to shifts from −1.47 to +2.45 mm/s, so one outside that range may be further off."], "caution": "Some of these results are doubtful; see the notes after them.", "values": {"sites": {"Au1": {"isomer_shift_mm_per_s": null, "quadrupole_splitting_mm_per_s": 1.92, "Vzz_1e21_V_per_m2": 16.9, "asymmetry": 0.68, "Vzz_axis": "at right angles to c"}, "Au2": {"isomer_shift_mm_per_s": null, "quadrupole_splitting_mm_per_s": 2.68, "Vzz_1e21_V_per_m2": 24.9, "asymmetry": 0.28, "Vzz_axis": "along c"}}}, "structure": {"cell": {"a": 7.71, "c": 4.439}, "sites": [["Sr", "2c", "1/3", "2/3", 0], ["Au", "3f", 0.2115, 0, 0], ["Au", "3g", 0.6696, 0, 0.5], ["Si", "3g", 0.347, 0, 0.5]], "relaxed_in": "r²SCAN", "starting_structure": "a calculated one from the Alexandria database"}, "ground_state": {"method": "r²SCAN", "program": "dft", "energy_above_hull_meV_per_atom": 33, "magnetic_order": "none"}, "notes_on_the_results": {"notes": ["The parameters are for atoms at rest. Velocities are for the γ ray of 77.3 keV. The splitting has the sign of eQVzz, for the ground level's tabulated quadrupole moment Q of +547 mb (Stone, IAEA, INDC(NDS)-0833, 2021). A site's number counts its element's sites in the structure's order.", "At Au1 the isomer shift comes out as +3.88 mm/s.", "At Au1, a coarser mesh of k-points changes the quadrupole splitting by 0.11 mm/s.", "At Au2 the isomer shift comes out as +3.43 mm/s.", "By Löwdin's projections in the DFT code, Au1's d orbitals hold 9.63 electrons, and dxy + dx²−y² − (dxz + dyz)/2 − dz² is −0.09, with z along the axis of Vzz; Au2's d orbitals hold 9.62 electrons, and dxy + dx²−y² − (dxz + dyz)/2 − dz² is −0.09, with z along the axis of Vzz. These counts move charge from anions to cations, so they compare only between sites with like neighbours, and to about 0.03 electron. A positive imbalance makes Vzz more positive, but uneven p orbitals, which aren't counted, often outweigh it.", "The isomer shift is against a source in Pt, from the density at the nucleus by a straight line that is fitted to the measured shifts of 12 sites. It misses those by nearly a fifth of their range, so the shift isn't given as a value."]}, "run_times": {"this_property": ["r²SCAN single point with electric field gradients (11 atoms, 1,134 k-points): 2.1 min on 4 vCPUs (Intel Xeon).", "r²SCAN single point with electric field gradients on a coarser k-mesh as a check (11 atoms, 539 k-points): 34 s on 4 vCPUs (Intel Xeon).", "r²SCAN single point (11 atoms, 539 k-points): 42 s on 4 vCPUs (AMD EPYC).", "Together these used 13 vCPU-minutes."]}}